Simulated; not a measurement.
{"fragment": "BF3", "formula": "BF3", "face": "Ir(111)", "about": "Part of a network of reactions for the thermal atomic layer deposition of Ir on itself. The slab was cut from the crystal at rev-vdW-DF2's lattice (a = 3.859 Å), and is 11.1 Å thick, with its lowest 67% of atoms held. In rev-vdW-DF2's tests of this slab with Cl, CO and an adatom, a finer k-mesh than the energies' moved an energy of adsorption by up to 0.02 eV (1.0%), a wider cell (where the site was the same) by 0.05 eV (2.3%), and more held layers by 0.06 eV (2.9%), where the percentages are of those energies' mean size.", "method": "Plane-wave PAW DFT. rev-vdW-DF2 made the structures and vibrations, from starts that learned potentials proposed, and r²SCAN+rVV10, optB88-vdW and RPBE are single points on those structures. optB88-vdW is close kin to rev-vdW-DF2, so their agreement shows little, and RPBE has no dispersion, so it binds large fragments too weakly. A star marks what is adsorbed. Each fragment is alone in its cell on a clean face, where a film that grows is crowded and rough. Energies are electronic, with no zero-point energy unless they say so. The slab is Ir96, with its lowest 64 atoms held, in a cell of 1.03 nm² by 27.5 Å, with a dipole correction. Its k-mesh is 2×2 shifted for structures and 3×3 shifted for energies, which are extrapolated from a Gaussian smearing of 0.2 eV. Each energy had a search for lower electronic states. rev-vdW-DF2's also tested for a magnet, and the other methods have spin only where it found one. Free molecules and solids were relaxed in rev-vdW-DF2 too, in cells and meshes of their own, and each method has one cutoff for them and the slab. Atoms count as bonded within 1.22 times the sum of their covalent radii plus 0.1 Å, and hollows of different stacking aren't told apart. Wavenumbers are with the slab held still, so by the reduced mass the stretch of a bond to one of its atoms is too low, by up to about half where that atom is much the lighter.", "search": "The learned potential PET-MAD relaxed 112 starts, which were made by docking it at random sites. It then tried 64 changes to the lowest. Another learned potential relaxed 144 more starts. DFT relaxed 5 of the proposed structures.", "known_errors": ["Against 9 binding energies of H, O and small molecules on Ru, Rh and Ir, derived from measurements, the mean absolute error was 0.33 eV (29% of the mean size) in rev-vdW-DF2, 0.49 (43%) in r²SCAN+rVV10, 0.33 (29%) in optB88-vdW and 0.29 (25%) in RPBE. In rev-vdW-DF2, all of them were too strong. RPBE's error is mostly that of NH₃ and two alkanes, which it binds too weakly or not at all. In rev-vdW-DF2, 7 differences between them of over 0.2 eV (0.61 on average) were 25% off, and 100% had the right sign. So rev-vdW-DF2 missed our pass mark (0.2 eV and 25%, with differences under 50% off and 85% right in sign). Trends between faces are barely tested. No measured case had a halogen, a precursor or a large ligand, or was on Mo or a compound.", "A random 75 early fragments were searched again, about three times as hard and from another seed. In rev-vdW-DF2 that found a state over 0.1 eV lower (3% of a mean formation energy) in 6 of them, by at most 0.8 eV. The larger ones among them had had about 50 to 65 starts on PET-MAD, where later ones have 112."], "adsorption_energy_eV": {"reaction": "BF3(g) → BF3*", "rev-vdW-DF2": -0.2, "r²SCAN+rVV10": -0.32, "optB88-vdW": -0.27, "RPBE": 0.11, "range": "0.43 eV, 191% of their mean size (0.12 eV without RPBE)", "signs": "differ, but only by RPBE's"}, "formation_energy_eV": {"reaction": "3 HF(g) + BH3(g) → BF3* + 3 H2(g)", "rev-vdW-DF2": -4.35, "r²SCAN+rVV10": -4.62, "optB88-vdW": -4.5, "RPBE": -3.69, "range": "0.93 eV, 22% of their mean size (0.27 eV without RPBE)", "signs": "agree"}, "desorption": {"about": "Whole, by detailed balance with an ideal gas, assuming that every collision sticks with no barrier, on 15 sites a nm². It may react sooner. The adsorbate's atoms vibrate harmonically on a rigid slab, with imaginary modes and those under 50 cm⁻¹ raised to that, which understates the entropy of what is loosely bound.", "°C": [200, 300, 400], "rev-vdW-DF2_zero_point_change_on_adsorbing_eV": 0.01, "free_energy_of_adsorption_at_10_Pa_eV": {"rev-vdW-DF2": [0.83, 1.03, 1.23], "r²SCAN+rVV10": [0.71, 0.91, 1.11], "optB88-vdW": [0.76, 0.96, 1.16]}, "log10_rate_constant_per_s": {"rev-vdW-DF2": [12.8, 13.0, 13.1], "r²SCAN+rVV10": [11.6, 12.0, 12.2], "optB88-vdW": [12.1, 12.4, 12.6], "range": [1.2, 1.0, 0.9]}, "unbound_at_this_structure_or_too_weakly_bound_for_a_rate_in": ["RPBE"]}, "in_rev-vdW-DF2": {"bonded": "no bond to the slab", "bonds_to_the_slab_Å": "none, and the nearest contact is 3.42 Å", "own_bonds_Å": {"F1–B2": 1.32, "B2–F3": 1.32, "B2–F4": 1.32}, "bader_charge_e": -0.05, "bader_charges_e": {"F1": -0.83, "B2": 2.44, "F3": -0.83, "F4": -0.83}, "work_function_eV": {"clean": 5.75, "with_it": 5.71}, "largest_move_of_a_slab_atom_Å": 0.0, "wavenumbers_cm-1": "16 19 23 45 52 53 454 454 622 849 1389 1390", "structure_Å": "F1 0.00 0.00 3.41; B2 1.13 -0.69 3.40; F3 2.29 -0.06 3.42; F4 1.10 -2.01 3.41"}, "run_times": ["a search for a fragment's poses with the learned potential PET-MAD (100 atoms): 466 s on 16 vCPUs (Intel Xeon).", "relaxations with a learned potential, and not DFT (100 atoms): 20 s on one shared H100.", "rev-vdW-DF2 relaxation of a slab, 6 runs (96 to 100 atoms): 58 to 262 s each on 16 vCPUs (AMD EPYC, Intel Xeon).", "rev-vdW-DF2 single point on a slab, with a search for lower electronic states, 3 runs (96 to 100 atoms): 30 to 457 s each on 16 vCPUs (AMD EPYC).", "r²SCAN+rVV10 single point on a slab, with a search for lower electronic states, 2 runs (96 to 100 atoms): 206 to 509 s each on 16 vCPUs (AMD EPYC, Intel Xeon).", "optB88-vdW single point on a slab, with a search for lower electronic states, 2 runs (96 to 100 atoms): 52 to 89 s each on 16 vCPUs (AMD EPYC).", "RPBE single point on a slab, with a search for lower electronic states, 2 runs (96 to 100 atoms): 39 to 179 s each on 16 vCPUs (AMD EPYC, Intel Xeon).", "rev-vdW-DF2 force constants of an adsorbate by finite differences in the DFT code (100 atoms): 1,438 s on 16 vCPUs (Intel Xeon)."]}